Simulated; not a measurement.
{"formula": "NaAgP2O6", "space_group": "C2/c", "property": "relaxed structure and formation energy", "method": {"name": "r²SCAN", "program": "dft", "known_error": "On oxides and halides in our tests, it missed measured formation enthalpies by 0.07 eV per atom and volumes by 1% on average. Its competing phases and elements may have used any of our builds. Put on one zero, their energies agreed within 0.13 meV per atom in nine of ten, but about one magnetic run in fifty ended in another state."}, "notes": ["A learned potential took the relaxation's first steps, and DFT finished it. No distortion of lower symmetry was looked for, except any that an order of spins or orbitals brings, so the crystal may be unstable against one.", "The hull is built from a list of measured and predicted phases of these elements, in the same method. Most of those were relaxed by a learned potential and then loosely by DFT, which in a few left the potential's cell as it was.", "In our tests the cohesive energies of 22 transition metals missed by 0.4 eV per atom on average, and a compound carries its elements' errors in proportion.", "A label such as O1 counts that element's sites, in the structure's order.", "The formation energy is relative to bcc Na, fcc Ag, black P (measured enthalpies usually start from red P or else from white P, which lies higher) and O₂ molecules.", "Our list of phases has no other structure of this formula, so none was compared.", "r²SCAN puts Cu's and Ag's filled d levels too high, so such a compound's gap is typically 0.8 to 1.5 eV too narrow, and can close."], "values": {"formation_energy_eV_per_atom": -2.033, "energy_above_hull_meV_per_atom": 24, "cohesive_energy_eV_per_atom": 4.81, "band_gap_eV": 3.24, "gap_is_direct": false, "least_direct_gap_eV": 3.49, "density_g_per_cm3": 3.86, "volume_Å3_per_atom": 12.41, "magnetic_order": "none", "dimensions_of_bonding": 3, "is_polar": false, "nearest_neighbours_Å": {"P–O": 1.48, "Na–O": 2.33, "Ag–O": 2.45}, "neighbours": {"Na": "6 O (2 at 2.33, 2 at 2.43 and 2 at 2.69 Å) [NaO₆ octahedron, uneven bonds, angles 76 to 106°; 2 more O at 3.11 Å]", "Ag": "6 O (2 at 2.45, 2 at 2.52 and 2 at 2.55 Å), 2 Na at 3.05 Å and 2 Ag at 3.07 Å [2 more O at 3.06 Å]", "P": "4 O at 1.48 to 1.63 Å", "O1": "1 P at 1.48 Å, 1 Na at 2.33 Å and 1 Ag at 2.55 Å", "O2": "1 P at 1.49 Å, 1 Na at 2.43 Å and 2 Ag at 2.45 and 2.52 Å", "O3": "2 P at 1.62 and 1.63 Å (130° apart) and 1 Na at 2.69 Å"}, "lowest_mixture_of_other_formulas": [{"formula": "AgPO3", "space_group": "P2_1/c", "share_of_atoms": 0.5, "formation_energy_eV_per_atom": -1.708, "structure_is_from": "the Materials Project"}, {"formula": "NaPO3", "space_group": "P-1", "share_of_atoms": 0.5, "formation_energy_eV_per_atom": -2.407, "structure_is_from": "the Materials Project"}], "energy_above_that_mixture_meV_per_atom": 24}, "structure": {"cell": {"a": 10.378, "b": 10.295, "c": 4.67, "beta": 95.71}, "sites": [["Na", "4e", 0, 0.213, 0.25], ["Ag", "4e", 0, 0.5966, 0.25], ["P", "8f", 0.2162, 0.0876, 0.7778], ["O", "8f", 0.1321, 0.1983, 0.6823], ["O", "8f", 0.1398, 0.3993, 0.204], ["O", "8f", 0.1717, 0.0394, 0.0828]], "relaxed_in": "r²SCAN", "before_relaxation": {"source": "a calculated one from the Alexandria database", "space_group": "C2/c", "cell": {"a": 10.658, "b": 10.837, "c": 4.722, "beta": 98.92}, "sites": [["Na", "4e", 0, 0.2156, 0.25], ["Ag", "4e", 0, 0.5952, 0.25], ["P", "8f", 0.2194, 0.0852, 0.7816], ["O", "8f", 0.1331, 0.1891, 0.6788], ["O", "8f", 0.1382, 0.3973, 0.186], ["O", "8f", 0.1792, 0.0372, 0.0819]]}}, "notes_on_the_results": {"notes": ["Through its 6 O, Na shares edges with 3 Ag, and corners with 8 P. Through its 6 O, Ag shares edges with 3 Na and 2 Ag, and corners with 6 P. Through its 4 O, P shares corners with 4 Na, 3 Ag and 2 P (P–O–P 130°).", "No moments survive from a start with parallel spins.", "The band gap is indirect, from the zone-boundary point k = (1, 0, 0) to Γ. The least direct gap lies at Γ. Here k is in the reciprocal axes of the conventional cell."]}, "run_times": {"relaxation_and_ground_state": ["The learned potential PET-MAD, first guess at the structure, which DFT may not use (20 atoms): 15 s on 4 vCPUs (AMD EPYC).", "r²SCAN single point (20 atoms, 40 k-points, spin-polarised): 18 s on 4 vCPUs (Intel Xeon).", "r²SCAN single point (20 atoms, 168 k-points): 13 s on 16 vCPUs (Intel Xeon).", "r²SCAN relaxation (20 atoms, 40 k-points, 6 steps): 11 s on 16 vCPUs (Intel Xeon).", "r²SCAN single point with band energies (20 atoms, 40 k-points, bands at 97 k-points): 15 s on 16 vCPUs (Intel Xeon).", "r²SCAN single point with band energies, 2 runs (20 atoms, 40 k-points): 13 s (bands at 10 k-points) and 19 s (bands at 15 k-points) on 4 vCPUs (Intel Xeon).", "Together these used 15 vCPU-minutes."]}}